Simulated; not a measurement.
{"formula": "Nb3W", "space_group": "Fm-3m", "property": "relaxed structure and formation energy", "method": {"name": "r²SCAN", "program": "dft", "known_error": "On alloys and other crystals with few anions or none in our tests, it missed measured formation enthalpies by 0.05 eV per atom and volumes by 1.5% on average. Its competing phases and elements may have used one too. Put on one zero, their energies agreed within 0.13 meV per atom in nine of ten, but about one magnetic run in fifty ended in another state."}, "notes": ["A learned potential took the relaxation's first steps, and DFT finished it. No distortion of lower symmetry was looked for, except any that an order of spins or orbitals brings, so the crystal may be unstable against one.", "The values with spin–orbit coupling rest on a further run, with no atom moved. All the others leave it out.", "The hull is built from a list of measured and predicted phases of these elements, in the same method. Most of those were relaxed by a learned potential and then loosely by DFT, which in a few left the potential's cell as it was.", "In our tests the cohesive energies of 22 transition metals missed by 0.4 eV per atom on average, and a compound carries its elements' errors in proportion.", "The states at the Fermi level are averaged over about 0.1 eV.", "A label such as Nb1 counts that element's sites, in the structure's order.", "The formation energy is relative to bcc Nb and bcc W.", "Our list of phases has no other structure of this formula, so none was compared."], "values": {"formation_energy_eV_per_atom": -0.02, "energy_above_hull_meV_per_atom": 9, "cohesive_energy_eV_per_atom": 6.84, "band_gap_eV": 0.0, "states_at_fermi_level_per_eV_per_atom": 1.06, "unenhanced_sommerfeld_coefficient_mJ_per_K2_per_mol_of_atoms": 2.49, "density_g_per_cm3": 11.07, "volume_Å3_per_atom": 17.35, "magnetic_order": "none", "formation_energy_with_spin_orbit_eV_per_atom": -0.013, "band_gap_with_spin_orbit_eV": 0.0, "states_at_fermi_level_with_spin_orbit_per_eV_per_atom": 1.07, "dimensions_of_bonding": 3, "is_polar": false, "nearest_neighbours_Å": {"Nb–Nb": 2.82, "Nb–W": 2.82}, "neighbours": {"Nb1": "8 Nb at 2.82 Å and 6 W at 3.26 Å", "Nb2": "10 Nb (4 at 2.82 and 6 at 3.26 Å) and 4 W at 2.82 Å", "W": "14 Nb (8 at 2.82 and 6 at 3.26 Å)"}, "lowest_mixture_of_other_formulas": [{"formula": "NbW", "space_group": "Fd-3m", "share_of_atoms": 0.5, "formation_energy_eV_per_atom": -0.058, "structure_is_from": "OQMD"}, {"formula": "Nb", "share_of_atoms": 0.5}], "energy_above_that_mixture_meV_per_atom": 9}, "structure": {"cell": {"a": 6.523}, "sites": [["Nb", "4a", 0, 0, 0], ["Nb", "8c", 0.25, 0.25, 0.25], ["W", "4b", 0.5, 0.5, 0.5]], "relaxed_in": "r²SCAN", "before_relaxation": {"source": "a calculated one from the Open Quantum Materials Database", "space_group": "Fm-3m", "cell": {"a": 6.551}, "sites": [["Nb", "4a", 0, 0, 0], ["Nb", "8c", 0.25, 0.25, 0.25], ["W", "4b", 0.5, 0.5, 0.5]]}}, "notes_on_the_results": {"notes": ["The relaxed crystal is itself among the listed phases, one built by analogy with a form of Ta₃W.", "No lower state came from starting with parallel or opposed spins."]}, "run_times": {"relaxation_and_ground_state": ["The learned potential PET-MAD, first guess at the structure, which DFT may not use (4 atoms): 13 s on 4 vCPUs (AMD EPYC).", "r²SCAN single point, 12 runs: from 3 s (4 atoms, 5×5×5 k-mesh, spin-polarised) to 12 s (4 atoms, 8×8×8 k-mesh, spin-polarised, light settings) on 4 vCPUs, summing to 74 s.", "r²SCAN relaxation, 2 runs (4 atoms): 8 s (8×8×8 k-mesh, 5 steps) and 10 s (15×15×15 k-mesh, 4 steps) on 4 vCPUs (Intel Xeon).", "r²SCAN single point with band energies (4 atoms, 9×9×9 k-mesh, bands at 108 k-points): 5 s on 4 vCPUs (AMD EPYC).", "r²SCAN single point with density of states (4 atoms, 2,000 k-points): 9 s on 4 vCPUs (Intel Xeon Platinum 8259CL).", "r²SCAN+SOC single point with density of states (4 atoms, 2,000 k-points): 12 s on 4 vCPUs (AMD EPYC).", "Together these used 8.7 vCPU-minutes."]}}